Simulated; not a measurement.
{"formula": "BaHf(PO4)2", "space_group": "C2/m", "property": "dielectric response", "method": {"name": "r²SCAN perturbation theory, at 0 K", "program": "dft", "known_error": "In our tests against measurements, in r²SCAN, electronic permittivities under 5, in transition metals' compounds, were typically 10% off (4 crystals), and static ones under 20 were 4% off (85, mostly measured at room temperature)."}, "notes": ["The indices and the reflectance, at normal incidence, hold well below the gap and above the vibrations, and the polarisability is by Clausius and Mossotti's relation. A single permittivity is a mean over directions, and the single index and the reflectance follow from the mean electronic permittivity. The principal indices are listed lowest first, and the birefringence is their spread.", "Tensors have x along a and y in the plane of a and b, and a Born tensor is that of the atom at its site's listed position, with a row for each direction of the field. An element's sites are numbered in the structure's order.", "The listed frequencies are harmonic, at Γ and transverse, with each degenerate set given once. Stability away from Γ wasn't calculated.", "The values leave out spin–orbit coupling.", "The remaining notes are on the crystal's structure and ground state.", "The gap in r²SCAN is typically 20 to 30% too narrow, by our tests."], "structure": {"cell": {"a": 8.556, "b": 5.311, "c": 7.891, "beta": 93.41}, "sites": [["Ba", "2a", 0, 0, 0], ["Hf", "2c", 0, 0, 0.5], ["P", "4i", 0.3632, 0, 0.7193], ["O", "4i", 0.2277, 0, 0.5836], ["O", "4i", 0.3131, 0, 0.8996], ["O", "8j", 0.0356, 0.2636, 0.3112]], "relaxed_in": "r²SCAN", "starting_structure": "a calculated one from the Materials Project"}, "values": {"static_permittivity": 12.3, "electronic_permittivity": 2.83, "ionic_permittivity": 9.51, "refractive_index": 1.68, "principal_refractive_indices": [1.672, 1.678, 1.694], "birefringence": 0.022, "reflectance_below_the_gap": 0.065, "electronic_polarisability_Å3_per_formula_unit": 16.2, "static_permittivity_tensor": [[11.0, 0, -0.35], [0, 17.8, 0], [-0.35, 0, 8.18]], "electronic_permittivity_tensor": [[2.83, 0, 0.04], [0, 2.82, 0], [0.04, 0, 2.83]], "born_charges_e": [{"site": "Ba", "mean": 2.71, "tensor": [[2.49, 0, 0.09], [0, 2.49, 0], [-0.15, 0, 3.14]]}, {"site": "Hf", "mean": 5.23, "tensor": [[5.65, 0, -0.65], [0, 5.14, 0], [0.72, 0, 4.9]]}, {"site": "P", "mean": 3.89, "tensor": [[3.92, 0, 0.5], [0, 4.18, 0], [-0.2, 0, 3.57]]}, {"site": "O1", "mean": -2.03, "tensor": [[-3.3, 0, -1.25], [0, -1.12, 0], [-1.08, 0, -1.66]]}, {"site": "O2", "mean": -1.7, "tensor": [[-1.6, 0, 0.21], [0, -1.38, 0], [0.45, 0, -2.11]]}, {"site": "O3", "mean": -2.07, "tensor": [[-1.55, -0.92, 0.41], [-0.88, -2.75, 0.79], [0.27, 0.52, -1.91]]}], "infrared_active_frequencies_cm-1": [46, 56, 95, 117, 155, 193, 214, 230, 309, 392, 420, 524, 578, 623, 955, 974, 1034, 1104], "permittivity_that_each_adds": [3.27, 1.04, 0.21, 0.9, 0.21, 0.1, 1.26, 1.01, 0.46, 0.04, 0.08, 0.1, 0.02, 0.07, 0.3, 0.18, 0.12, 0.14], "other_optical_frequencies_cm-1": [95, 137, 170, 212, 242, 340, 414, 456, 545, 580, 644, 977, 1003, 1053, 1197], "highest_polar_longitudinal_frequency_cm-1": 1195}, "ground_state": {"method": "r²SCAN", "program": "dft", "energy_above_hull_meV_per_atom": 0, "magnetic_order": "none"}, "notes_on_the_results": {"notes": ["Of the 9.51 that the ions add to the mean permittivity, 3.27 comes from the vibration at 46 cm⁻¹ (kinetic energy 60% Ba and 26% O), 1.26 from that at 214 cm⁻¹ (47% Hf, 42% O and 11% P) and 1.04 from that at 56 cm⁻¹ (71% Ba and 18% Hf). The polar vibrations' mean frequency, weighted by what each adds and taken over inverse squares, is 68 cm⁻¹.", "The lowest optical vibration's kinetic energy is 60% Ba and 26% O, and the highest one's 59% O and 41% P.", "The structure's symmetry forbids piezoelectricity."]}, "run_times": {"this_property": ["r²SCAN DFPT Γ-point phonons, permittivity and Born charges with their ground state (12 atoms, 48 k-points): 4.1 min on 16 vCPUs (AMD EPYC)."]}}